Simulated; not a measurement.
{"formula": "Pd5Se8", "space_group": "F-43m", "property": "orbital make-up of the electronic states", "method": {"name": "r²SCAN, with Löwdin's projections of the states", "program": "our DFT code", "known_error": "In our tests on 61 crystals, our DFT code and VASP agreed within 0.05 eV on a centre and 1 point on a share nine times in ten, but another choice of orbitals often changes a share by 10 to 60% of itself, and typically moves a centre by 0.1 eV, or by 0.3 for an early metal's d and 0.7 for a metal's p."}, "notes": ["Our DFT code projects the states on free atoms' orbitals, made orthogonal by Löwdin's method, and our own script averages over energy, so counts and shares are approximate.", "A shell's centre is the mean energy of the middle 80% of its filled states, over all its element's atoms, and its marks are the means around their 10% and 90% points. Its count includes its share of the bonds, so a formally empty shell has one too.", "Energies are from the Fermi level, and states are counted down to −12 eV, or −17 for Se 4p. A shell may have gaps between its marks, so its centre is a mean and needn't be a level. Weight in a distant band can pull a mark far out, and the centre too.", "Densities of states are of both spins, and are converged to about 5%, except beside narrow peaks and in dips. Those at the Fermi level are averaged over about 0.1 eV, so beside a steep edge they take in its tail.", "The rest of the states lies in shells that aren't named, such as most elements' outer s, or in no orbital, as between the atoms. Most metals' empty p shells aren't projected on, so their neighbours' counts and shares take in part of that weight.", "These states are calculated without spin–orbit coupling, which would split Se 4p."], "structure": {"cell": {"a": 10.49}, "sites": [["Pd", "4a", 0, 0, 0], ["Pd", "16e", 0.3768, 0.3768, 0.3768], ["Se", "16e", 0.1359, 0.1359, 0.1359], ["Se", "16e", 0.6158, 0.6158, 0.6158]], "relaxed_in": "r²SCAN", "starting_structure": "a calculated one from the Alexandria database"}, "values": {"filled_shells": {"Pd 4d": {"electrons_per_atom": 8.8, "centre_eV": -3.81, "lower_mark_eV": -5.6, "upper_mark_eV": -1.8}, "Se 4p": {"electrons_per_atom": 4.3, "centre_eV": -3.5, "lower_mark_eV": -5.8, "upper_mark_eV": -0.9}}, "states_at_the_fermi_level_per_eV_per_atom": 0.31, "mean_states_per_eV_per_atom_in_ranges_from_the_fermi_level": {"−1.5 to 0 eV": 0.48, "−0.3 to 0 eV": 0.38, "0 to 0.3 eV": 0.29, "0 to 1.5 eV": 0.68}, "shares_at_the_fermi_level_percent": {"Se 4p": 72, "Pd 4d": 23, "the rest": 5}, "states_at_the_fermi_level_per_eV_per_atom_of_its_element": {"Pd 4d": 0.19, "Se 4p": 0.36}}, "ground_state": {"method": "r²SCAN", "program": "our DFT code", "energy_above_hull_meV_per_atom": 45, "magnetic_order": "none"}, "notes_on_the_results": {"notes": ["Within 1.5 eV of the Fermi level the density of states, per eV and atom and averaged over about 0.1 eV, is highest (1.11) at +1.05 eV. Within 1.5 eV of the Fermi level it is lowest (0.24) at +0.10 eV."]}, "run_times": {"this_property": ["Our DFT code, r²SCAN single point with density of states (13 atoms, 6×6×6 k-mesh, 11×11×11 k-mesh for the density of states): 37 s on 16 vCPUs (AMD EPYC)."]}}